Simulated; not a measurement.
{"material": "amorphous Al₀.₈Hf₀.₂O₁.₆ on Si", "family": "amorphous insulators on silicon, germanium and other cubic channels", "design": {"channel": "Si", "host": "Al", "guest": "Hf", "share": 0.2, "nitrogen": 0}, "what": "one periodic stack of amorphous Al₀.₈Hf₀.₂O₁.₆ and Si(001), with two interfaces", "formula": "Al40Hf10O96Si88", "method": "A stack is periodic, with two abrupt interfaces on Si(001), and has no native oxide, interlayer, hydrogen or fixed charge. The insulator has just enough extra anions to take the electrons of the faces' cut bonds. The insulator was melted and quenched between the faces by the learned potential PET-MAD, with every mass set to 25 u, under restraints that keep the channel whole, its back bonds free of anions, the anions apart and the film unpolarised. Then r²SCAN relaxed it for up to about eight steps at one k-point, with the channel's inner planes held, and lined up the two sides by the potentials at their atoms. The insulator's edges are medians over 6 cells of the glass alone, which PET-MAD quenched and r²SCAN relaxed. They are from PBE0 with 1/ε∞ of exact exchange, in one snapshot of PET-MAD's zero-point and 300 K vibrations. The channel's edges are HSE06's at r²SCAN's lattice, with the valence edge raised as spin–orbit coupling raises r²SCAN's. The code is our DFT code, but for the channel's lattice and spin–orbit shift and the glass's ε∞, which are VASP's.", "check_against_measurements": {"summary": "This method failed its check, against internal photoemission from one group on 12 channels and photoemission from seven groups on silicon. Between channels, a change in the insulator's conduction edge over the channel's valence edge was 0.68 eV off (root mean square), where 0.5 was allowed and predicting no change gives 0.70. A change of insulator was 0.69 eV off for electrons, against 0.64, and 0.87 for holes, against 0.92. Without silica, both were about twice as far off as predicting no change. Against internal photoemission, the conduction edges of insulators other than silica lay 0.5 eV too low on silicon, on average, and 0.5 eV too high on germanium. Barriers for holes were 0.7 eV too high on average, and Al₂O₃'s and HfO₂'s on silicon 0.9 to 2.3 eV too high. Nine of the alloy channels weren't compared, SiGe among them. The channel's gap, which the barrier for electrons subtracts, is unchecked, as are the density, the permittivity and the bonds.", "properties": {}}, "caveats": ["The potential feels no long-range field, and it sets where the ions near the interface end up, and so the interface's dipole. Melting eight pairs again in r²SCAN moved their mean barriers by up to 0.7 eV, and the standard errors leave that out.", "A stack has a gap if r²SCAN gives it over 0.3 eV at its one k-point. The others are averaged in, and the mean is unsound if they are the majority.", "By our own rule, a cell is partly crystallised if its cations' strongest Bragg peak is over half a perfect crystal's. Glassy ones have 0.15 to 0.4 of it, and some lie between.", "The hybrid's gaps of these glasses can miss those of real films by about 2 eV either way. Silica's is 9.9 eV against a measured 8.9 (Afanas'ev and Stesmans, 2000)."], "why_null": "On silicon, melts by this potential put the conduction edges of Al₂O₃, AlN and ZrO₂ 0.9 to 1.7 eV below those from internal photoemission, so such melts' barriers are left null where the cations are mostly Al or mostly Zr.", "against_photoemission": "This very pair wasn't compared. In the check's Al₂O₃ on Si, the insulator's conduction edge over the channel's valence edge is 1.37 eV below the median of 4 series of measurements (whose values span 0.6 eV), and the barrier for holes is 1.87 eV above the median of 6 series of measurements (whose values span 1.0 eV). This design may miss by another amount.", "this_stack": {"electron_barrier_ev": null, "hole_barrier_ev": null, "r2scan_gap_at_one_k_point_ev": 0.908}, "mean_of_all_stacks": {"electron_barrier_ev": null, "hole_barrier_ev": null, "percent_with_a_gap": 100.0}, "partly_crystallised": false, "strongest_bragg_peak_of_the_cations": 0.233, "mean_atom_of_the_channel_faces": {"bonds_to_insulator_anions": 2.062, "bonds_to_insulator_cations": 0.062, "bonds_along_the_face": 0.0, "share_with_under_four_bonds": 0.0}, "largest_force_left_ev_angstrom": 0.152, "quench_ps": 14.1, "structure_from_learned_potential": {"lattice_angstrom": [[10.88, 0.0, 0.0], [0.0, 10.88, 0.0], [0.0, 0.0, 31.673]], "sites_fractional": [["Si", 0.9839, 0.9864, 0.4228], ["Si", 0.2681, 0.2813, 0.4272], ["Si", 0.9799, 0.4655, 0.4356], ["Si", 0.2822, 0.7644, 0.4325], ["Si", 0.483, 0.9777, 0.4306], ["Si", 0.7799, 0.2489, 0.4271], ["Si", 0.4769, 0.4905, 0.4321], ["Si", 0.7683, 0.7886, 0.433], ["Si", 0.1215, 0.3811, 0.3855], ["Si", 0.3734, 0.1243, 0.3898], ["Si", 0.1288, 0.8636, 0.389], ["Si", 0.3796, 0.6277, 0.3851], ["Si", 0.6271, 0.3733, 0.3928], ["Si", 0.8806, 0.1241, 0.3791], ["Si", 0.624, 0.8755, 0.3854], ["Si", 0.8748, 0.6244, 0.3957], ["Si", 0.0057, 0.2543, 0.3411], ["Si", 0.2481, 0.9987, 0.3455], ["Si", 0.9984, 0.743, 0.3465], ["Si", 0.2498, 0.5043, 0.3432], ["Si", 0.5018, 0.2503, 0.3464], ["Si", 0.7469, 0.9992, 0.3416], ["Si", 0.5027, 0.7501, 0.3424], ["Si", 0.7496, 0.5021, 0.348], ["Si", 0.125, 0.125, 0.3006], ["Si", 0.375, 0.375, 0.3006], ["Si", 0.125, 0.625, 0.3006], ["Si", 0.375, 0.875, 0.3006], ["Si", 0.625, 0.125, 0.3006], ["Si", 0.875, 0.375, 0.3006], ["Si", 0.625, 0.625, 0.3006], ["Si", 0.875, 0.875, 0.3006], ["Si", 0.0, 0.0, 0.2576], ["Si", 0.25, 0.25, 0.2576], ["Si", 0.0, 0.5, 0.2576], ["Si", 0.25, 0.75, 0.2576], ["Si", 0.5, 0.0, 0.2576], ["Si", 0.75, 0.25, 0.2576], ["Si", 0.5, 0.5, 0.2576], ["Si", 0.75, 0.75, 0.2576], ["Si", 0.125, 0.375, 0.2147], ["Si", 0.375, 0.125, 0.2147], ["Si", 0.125, 0.875, 0.2147], ["Si", 0.375, 0.625, 0.2147], ["Si", 0.625, 0.375, 0.2147], ["Si", 0.875, 0.125, 0.2147], ["Si", 0.625, 0.875, 0.2147], ["Si", 0.875, 0.625, 0.2147], ["Si", 0.0, 0.25, 0.1717], ["Si", 0.25, 0.0, 0.1717], ["Si", 0.0, 0.75, 0.1717], ["Si", 0.25, 0.5, 0.1717], ["Si", 0.5, 0.25, 0.1717], ["Si", 0.75, 0.0, 0.1717], ["Si", 0.5, 0.75, 0.1717], ["Si", 0.75, 0.5, 0.1717], ["Si", 0.125, 0.125, 0.1288], ["Si", 0.375, 0.375, 0.1288], ["Si", 0.125, 0.625, 0.1288], ["Si", 0.375, 0.875, 0.1288], ["Si", 0.625, 0.125, 0.1288], ["Si", 0.875, 0.375, 0.1288], ["Si", 0.625, 0.625, 0.1288], ["Si", 0.875, 0.875, 0.1288], ["Si", 0.0033, 0.9991, 0.0839], ["Si", 0.2498, 0.2508, 0.0852], ["Si", 0.0018, 0.5023, 0.0861], ["Si", 0.2476, 0.7499, 0.0867], ["Si", 0.5057, 0.9966, 0.0858], ["Si", 0.749, 0.2504, 0.0876], ["Si", 0.5, 0.4956, 0.0841], ["Si", 0.7528, 0.7497, 0.085], ["Si", 0.1274, 0.3814, 0.0421], ["Si", 0.3811, 0.125, 0.0467], ["Si", 0.1316, 0.8724, 0.0403], ["Si", 0.363, 0.6171, 0.0439], ["Si", 0.6245, 0.3629, 0.0416], ["Si", 0.8748, 0.1326, 0.0446], ["Si", 0.6308, 0.8721, 0.0404], ["Si", 0.8905, 0.6373, 0.0423], ["Si", 0.9763, 0.2829, 0.0029], ["Si", 0.2751, 0.9933, 0.0032], ["Si", 0.0333, 0.7335, 0.9917], ["Si", 0.2306, 0.5143, 0.9947], ["Si", 0.5826, 0.2456, 0.9779], ["Si", 0.7472, 0.0192, 0.0002], ["Si", 0.4689, 0.7626, 0.0063], ["Si", 0.7648, 0.4964, 0.0097], ["O", 0.4424, 0.1011, 0.8137], ["O", 0.822, 0.9638, 0.8805], ["O", 0.5749, 0.9331, 0.8382], ["O", 0.6921, 0.5611, 0.9707], ["O", 0.2864, 0.4446, 0.9539], ["Al", 0.5801, 0.7813, 0.8071], ["O", 0.7339, 0.1432, 0.8264], ["O", 0.1396, 0.7429, 0.7821], ["O", 0.1749, 0.2934, 0.6664], ["O", 0.1947, 0.0704, 0.5366], ["O", 0.2459, 0.0184, 0.6228], ["Al", 0.118, 0.3885, 0.516], ["O", 0.7636, 0.1622, 0.617], ["Al", 0.7981, 0.0224, 0.5893], ["O", 0.2747, 0.7874, 0.7192], ["O", 0.8625, 0.7148, 0.7901], ["Al", 0.5155, 0.5694, 0.7465], ["O", 0.43, 0.8902, 0.5742], ["O", 0.7802, 0.0743, 0.7466], ["Al", 0.0114, 0.716, 0.8183], ["O", 0.5438, 0.098, 0.7211], ["O", 0.9635, 0.5739, 0.8388], ["O", 0.9046, 0.6911, 0.6258], ["Al", 0.6578, 0.4149, 0.6704], ["Al", 0.7448, 0.2938, 0.802], ["O", 0.6772, 0.4147, 0.8318], ["Hf", 0.1028, 0.9953, 0.5815], ["O", 0.8548, 0.063, 0.5366], ["O", 0.1308, 0.6214, 0.9806], ["O", 0.8714, 0.3954, 0.9856], ["O", 0.0146, 0.2448, 0.9547], ["O", 0.8406, 0.9827, 0.9633], ["O", 0.0435, 0.1721, 0.6186], ["Al", 0.0477, 0.3161, 0.7716], ["O", 0.3765, 0.3794, 0.4362], ["Al", 0.8574, 0.2158, 0.5143], ["Hf", 0.3164, 0.2213, 0.8395], ["Al", 0.354, 0.6758, 0.684], ["O", 0.781, 0.5341, 0.8952], ["O", 0.5582, 0.4445, 0.7143], ["O", 0.0352, 0.0413, 0.8983], ["Al", 0.656, 0.6949, 0.6719], ["Al", 0.1086, 0.5356, 0.7012], ["O", 0.8766, 0.3553, 0.4444], ["O", 0.3598, 0.4138, 0.6181], ["O", 0.2028, 0.0571, 0.965], ["O", 0.0443, 0.0526, 0.4625], ["O", 0.4438, 0.2487, 0.6657], ["Al", 0.5159, 0.4206, 0.85], ["Al", 0.3912, 0.9533, 0.8383], ["O", 0.7748, 0.7779, 0.6998], ["Hf", 0.7863, 0.5779, 0.8306], ["O", 0.6071, 0.6287, 0.7867], ["O", 0.3563, 0.5796, 0.7639], ["Al", 0.4729, 0.2975, 0.6113], ["Al", 0.0883, 0.9833, 0.8467], ["O", 0.361, 0.3314, 0.7301], ["O", 0.7103, 0.7978, 0.4809], ["O", 0.3849, 0.8894, 0.9835], ["Al", 0.8674, 0.1083, 0.8562], ["O", 0.1865, 0.3009, 0.8032], ["O", 0.6117, 0.2566, 0.7729], ["O", 0.2723, 0.4485, 0.5213], ["O", 0.6912, 0.2721, 0.6917], ["O", 0.045, 0.4883, 0.4806], ["Al", 0.3878, 0.0399, 0.5916], ["O", 0.8794, 0.2518, 0.8805], ["Hf", 0.8228, 0.3692, 0.9209], ["Al", 0.7542, 0.3097, 0.5928], ["O", 0.9753, 0.0671, 0.815], ["Hf", 0.6285, 0.6396, 0.9183], ["Al", 0.3153, 0.7773, 0.5838], ["Al", 0.3431, 0.5883, 0.505], ["Al", 0.9329, 0.9257, 0.9229], ["Al", 0.1221, 0.1469, 0.9299], ["O", 0.0955, 0.9028, 0.6786], ["O", 0.7548, 0.3059, 0.5399], ["O", 0.8929, 0.3334, 0.7861], ["Al", 0.532, 0.2803, 0.7252], ["O", 0.4363, 0.183, 0.5775], ["O", 0.4017, 0.3873, 0.8114], ["O", 0.4404, 0.2424, 0.9656], ["O", 0.8791, 0.3957, 0.6118], ["O", 0.5942, 0.7434, 0.6257], ["O", 0.5577, 0.0188, 0.4729], ["Al", 0.121, 0.144, 0.4964], ["O", 0.0484, 0.1765, 0.739], ["O", 0.2375, 0.0335, 0.8359], ["O", 0.6328, 0.1052, 0.9829], ["O", 0.256, 0.6929, 0.4762], ["O", 0.6668, 0.8752, 0.7712], ["O", 0.3779, 0.877, 0.4436], ["O", 0.2332, 0.2297, 0.9005], ["Al", 0.2733, 0.4781, 0.5766], ["Al", 0.2868, 0.4158, 0.7713], ["Al", 0.4525, 0.8541, 0.9318], ["O", 0.6667, 0.3061, 0.9398], ["O", 0.9873, 0.7932, 0.9477], ["O", 0.4416, 0.3077, 0.882], ["Al", 0.8881, 0.5388, 0.6397], ["O", 0.4776, 0.7039, 0.9571], ["O", 0.335, 0.6286, 0.5626], ["Al", 0.3508, 0.3176, 0.9288], ["O", 0.3752, 0.9032, 0.8897], ["O", 0.923, 0.0618, 0.6831], ["O", 0.6169, 0.3729, 0.6174], ["O", 0.7712, 0.1576, 0.4693], ["Al", 0.2565, 0.9033, 0.6676], ["O", 0.1281, 0.4467, 0.7479], ["O", 0.0159, 0.255, 0.5183], ["O", 0.3206, 0.7722, 0.6413], ["O", 0.7349, 0.9442, 0.6414], ["O", 0.0211, 0.4683, 0.6618], ["O", 0.1226, 0.4138, 0.5781], ["O", 0.2695, 0.5361, 0.6832], ["O", 0.669, 0.9492, 0.5625], ["O", 0.6892, 0.7316, 0.8551], ["O", 0.9601, 0.898, 0.7475], ["Hf", 0.7136, 0.9736, 0.5001], ["Hf", 0.9103, 0.8424, 0.6559], ["Al", 0.5804, 0.8905, 0.6072], ["O", 0.4093, 0.8149, 0.8024], ["Al", 0.0932, 0.805, 0.7296], ["O", 0.1679, 0.8318, 0.5753], ["Al", 0.8098, 0.8187, 0.7523], ["O", 0.5107, 0.6734, 0.7022], ["O", 0.2858, 0.0414, 0.6982], ["O", 0.2055, 0.2611, 0.4737], ["O", 0.0357, 0.678, 0.7044], ["O", 0.4893, 0.0064, 0.6387], ["Al", 0.6843, 0.8878, 0.8754], ["Al", 0.0458, 0.3418, 0.6219], ["Hf", 0.7461, 0.0991, 0.6804], ["Al", 0.3156, 0.3696, 0.6752], ["Hf", 0.1051, 0.1242, 0.6773], ["Al", 0.94, 0.062, 0.7577], ["O", 0.48, 0.5564, 0.4779], ["O", 0.8659, 0.9067, 0.443], ["O", 0.6155, 0.8415, 0.9219], ["O", 0.5189, 0.5511, 0.8822], ["Al", 0.2996, 0.7311, 0.7733], ["O", 0.9347, 0.9374, 0.6019], ["O", 0.0382, 0.8351, 0.8529], ["Al", 0.4322, 0.0896, 0.6817], ["Hf", 0.6149, 0.0642, 0.7844], ["O", 0.7416, 0.5499, 0.6671]]}, "structure_after_r2scan": {"lattice_angstrom": [[10.88, 0.0, 0.0], [0.0, 10.88, 0.0], [0.0, 0.0, 31.673]], "sites_fractional": [["Si", 0.9835, 0.984, 0.4262], ["Si", 0.2729, 0.2765, 0.4214], ["Si", 0.9743, 0.464, 0.4354], ["Si", 0.2798, 0.7646, 0.4305], ["Si", 0.4806, 0.9756, 0.4293], ["Si", 0.7789, 0.2442, 0.428], ["Si", 0.4744, 0.4901, 0.4317], ["Si", 0.764, 0.7887, 0.4335], ["Si", 0.1194, 0.3818, 0.3854], ["Si", 0.3776, 0.1208, 0.3865], ["Si", 0.1266, 0.8654, 0.3894], ["Si", 0.3805, 0.6284, 0.3846], ["Si", 0.627, 0.3713, 0.3939], ["Si", 0.8833, 0.1217, 0.3809], ["Si", 0.624, 0.8754, 0.3853], ["Si", 0.871, 0.6235, 0.3962], ["Si", 0.0043, 0.2534, 0.3413], ["Si", 0.2469, 0.9971, 0.3447], ["Si", 0.997, 0.7434, 0.3466], ["Si", 0.2494, 0.5045, 0.3431], ["Si", 0.5038, 0.2509, 0.3453], ["Si", 0.7485, 0.9995, 0.342], ["Si", 0.503, 0.7505, 0.3419], ["Si", 0.7489, 0.4999, 0.3479], ["Si", 0.125, 0.125, 0.3006], ["Si", 0.375, 0.375, 0.3006], ["Si", 0.125, 0.625, 0.3006], ["Si", 0.375, 0.875, 0.3006], ["Si", 0.625, 0.125, 0.3006], ["Si", 0.875, 0.375, 0.3006], ["Si", 0.625, 0.625, 0.3006], ["Si", 0.875, 0.875, 0.3006], ["Si", 0.0, 0.0, 0.2576], ["Si", 0.25, 0.25, 0.2576], ["Si", 0.0, 0.5, 0.2576], ["Si", 0.25, 0.75, 0.2576], ["Si", 0.5, 0.0, 0.2576], ["Si", 0.75, 0.25, 0.2576], ["Si", 0.5, 0.5, 0.2576], ["Si", 0.75, 0.75, 0.2576], ["Si", 0.125, 0.375, 0.2147], ["Si", 0.375, 0.125, 0.2147], ["Si", 0.125, 0.875, 0.2147], ["Si", 0.375, 0.625, 0.2147], ["Si", 0.625, 0.375, 0.2147], ["Si", 0.875, 0.125, 0.2147], ["Si", 0.625, 0.875, 0.2147], ["Si", 0.875, 0.625, 0.2147], ["Si", 0.0, 0.25, 0.1717], ["Si", 0.25, 0.0, 0.1717], ["Si", 0.0, 0.75, 0.1717], ["Si", 0.25, 0.5, 0.1717], ["Si", 0.5, 0.25, 0.1717], ["Si", 0.75, 0.0, 0.1717], ["Si", 0.5, 0.75, 0.1717], ["Si", 0.75, 0.5, 0.1717], ["Si", 0.125, 0.125, 0.1288], ["Si", 0.375, 0.375, 0.1288], ["Si", 0.125, 0.625, 0.1288], ["Si", 0.375, 0.875, 0.1288], ["Si", 0.625, 0.125, 0.1288], ["Si", 0.875, 0.375, 0.1288], ["Si", 0.625, 0.625, 0.1288], ["Si", 0.875, 0.875, 0.1288], ["Si", 0.0023, 0.0003, 0.0838], ["Si", 0.252, 0.2466, 0.0852], ["Si", 0.0006, 0.5038, 0.0855], ["Si", 0.2455, 0.7515, 0.0864], ["Si", 0.499, 0.0006, 0.0858], ["Si", 0.7476, 0.2517, 0.0869], ["Si", 0.4985, 0.4965, 0.0837], ["Si", 0.7514, 0.7521, 0.0848], ["Si", 0.128, 0.38, 0.0423], ["Si", 0.3971, 0.1437, 0.0438], ["Si", 0.1329, 0.878, 0.0395], ["Si", 0.3615, 0.6195, 0.0433], ["Si", 0.6219, 0.3643, 0.0406], ["Si", 0.8739, 0.1337, 0.0436], ["Si", 0.6281, 0.8768, 0.0406], ["Si", 0.8897, 0.6417, 0.0416], ["Si", 0.9729, 0.2882, 0.0024], ["Si", 0.2771, 0.0081, 0.0053], ["Si", 0.0334, 0.7385, 0.9921], ["Si", 0.2271, 0.5169, 0.9948], ["Si", 0.5843, 0.2491, 0.9772], ["Si", 0.7442, 0.0216, 0.9992], ["Si", 0.4652, 0.7695, 0.0061], ["Si", 0.7617, 0.5013, 0.01], ["O", 0.4338, 0.1066, 0.8126], ["O", 0.8167, 0.9683, 0.879], ["O", 0.5688, 0.9378, 0.8367], ["O", 0.6892, 0.5655, 0.9702], ["O", 0.2806, 0.4476, 0.9533], ["Al", 0.5716, 0.7873, 0.8052], ["O", 0.723, 0.1507, 0.825], ["O", 0.1314, 0.7537, 0.7794], ["O", 0.1572, 0.3029, 0.6627], ["O", 0.1979, 0.0827, 0.5376], ["O", 0.2054, 0.03, 0.6165], ["Al", 0.0903, 0.4033, 0.5214], ["O", 0.7452, 0.1641, 0.6169], ["Al", 0.7747, 0.0163, 0.595], ["O", 0.2683, 0.7925, 0.7172], ["O", 0.8553, 0.7198, 0.7888], ["Al", 0.5015, 0.5805, 0.7421], ["O", 0.3863, 0.9026, 0.5685], ["O", 0.7713, 0.085, 0.7468], ["Al", 0.0046, 0.7223, 0.8161], ["O", 0.5331, 0.1054, 0.7189], ["O", 0.96, 0.5792, 0.837], ["O", 0.8931, 0.6968, 0.6256], ["Al", 0.6371, 0.4224, 0.6659], ["Al", 0.7355, 0.3002, 0.7996], ["O", 0.668, 0.4234, 0.8283], ["Hf", 0.0535, 0.0088, 0.5739], ["O", 0.8605, 0.0557, 0.542], ["O", 0.1276, 0.6236, 0.9801], ["O", 0.8699, 0.4014, 0.9861], ["O", 0.0052, 0.2526, 0.9524], ["O", 0.8348, 0.9813, 0.9617], ["O", 0.0198, 0.1835, 0.6151], ["Al", 0.039, 0.3221, 0.7697], ["O", 0.3747, 0.3791, 0.4333], ["Al", 0.8609, 0.2064, 0.5153], ["Hf", 0.3075, 0.2289, 0.8379], ["Al", 0.334, 0.686, 0.6787], ["O", 0.7769, 0.5353, 0.8941], ["O", 0.5416, 0.4527, 0.7107], ["O", 0.0335, 0.0435, 0.8981], ["Al", 0.6364, 0.7083, 0.6665], ["Al", 0.0939, 0.5444, 0.6993], ["O", 0.8767, 0.349, 0.4456], ["O", 0.3446, 0.413, 0.6151], ["O", 0.2007, 0.0713, 0.9669], ["O", 0.0375, 0.0406, 0.4697], ["O", 0.4305, 0.2503, 0.663], ["Al", 0.5077, 0.4288, 0.8473], ["Al", 0.3829, 0.9592, 0.8375], ["O", 0.76, 0.7704, 0.6991], ["Hf", 0.7825, 0.5809, 0.8304], ["O", 0.5941, 0.6392, 0.7822], ["O", 0.3442, 0.5854, 0.7615], ["Al", 0.4566, 0.2944, 0.6086], ["Al", 0.0803, 0.9877, 0.8457], ["O", 0.3475, 0.3372, 0.7272], ["O", 0.7018, 0.8017, 0.4814], ["O", 0.384, 0.8976, 0.9834], ["Al", 0.8577, 0.1122, 0.8535], ["O", 0.1774, 0.3096, 0.8016], ["O", 0.6013, 0.2633, 0.7708], ["O", 0.2513, 0.4447, 0.5215], ["O", 0.6757, 0.2836, 0.6893], ["O", 0.0283, 0.4934, 0.482], ["Al", 0.32, 0.0553, 0.573], ["O", 0.8757, 0.2551, 0.8775], ["Hf", 0.8297, 0.3703, 0.9205], ["Al", 0.7408, 0.3088, 0.5914], ["O", 0.9659, 0.0677, 0.8126], ["Hf", 0.6234, 0.6427, 0.9182], ["Al", 0.2718, 0.7851, 0.5777], ["Al", 0.3251, 0.5831, 0.5026], ["Al", 0.9298, 0.9277, 0.9219], ["Al", 0.1178, 0.1518, 0.9297], ["O", 0.0927, 0.9131, 0.6774], ["O", 0.7585, 0.3001, 0.5389], ["O", 0.8832, 0.342, 0.7837], ["Al", 0.5211, 0.288, 0.7231], ["O", 0.4233, 0.1721, 0.578], ["O", 0.3927, 0.3938, 0.8087], ["O", 0.4472, 0.2513, 0.9596], ["O", 0.8599, 0.401, 0.6113], ["O", 0.5739, 0.7581, 0.6204], ["O", 0.5529, 0.0196, 0.4726], ["Al", 0.1285, 0.1466, 0.4937], ["O", 0.0447, 0.1827, 0.7382], ["O", 0.2295, 0.0382, 0.8346], ["O", 0.6323, 0.1067, 0.9802], ["O", 0.2451, 0.6912, 0.4735], ["O", 0.6583, 0.8829, 0.7691], ["O", 0.3755, 0.8761, 0.444], ["O", 0.2266, 0.2355, 0.899], ["Al", 0.2551, 0.4847, 0.5763], ["Al", 0.2766, 0.4222, 0.7691], ["Al", 0.4482, 0.8598, 0.9315], ["O", 0.6762, 0.3069, 0.9393], ["O", 0.9879, 0.797, 0.9473], ["O", 0.4326, 0.3158, 0.8786], ["Al", 0.8672, 0.5452, 0.638], ["O", 0.4724, 0.7091, 0.9567], ["O", 0.3061, 0.6351, 0.5595], ["Al", 0.3467, 0.3237, 0.9268], ["O", 0.372, 0.9094, 0.889], ["O", 0.9155, 0.0785, 0.685], ["O", 0.5997, 0.3719, 0.6132], ["O", 0.7726, 0.1499, 0.471], ["Al", 0.2577, 0.925, 0.6584], ["O", 0.1175, 0.4541, 0.7455], ["O", 0.02, 0.253, 0.5173], ["O", 0.2844, 0.7744, 0.6351], ["O", 0.7242, 0.9528, 0.648], ["O", 0.9971, 0.4756, 0.6627], ["O", 0.0998, 0.4298, 0.5795], ["O", 0.2529, 0.5427, 0.6792], ["O", 0.6457, 0.9585, 0.5643], ["O", 0.6837, 0.7355, 0.8529], ["O", 0.9454, 0.9009, 0.7417], ["Hf", 0.7041, 0.974, 0.501], ["Hf", 0.9056, 0.8381, 0.6609], ["Al", 0.5261, 0.8971, 0.6015], ["O", 0.4003, 0.8216, 0.8009], ["Al", 0.0935, 0.8168, 0.7262], ["O", 0.1293, 0.8498, 0.5663], ["Al", 0.7978, 0.8184, 0.7506], ["O", 0.4918, 0.6806, 0.6965], ["O", 0.2672, 0.0586, 0.6943], ["O", 0.2226, 0.2375, 0.4669], ["O", 0.0268, 0.6914, 0.7014], ["O", 0.4373, 0.9731, 0.6448], ["Al", 0.6786, 0.8912, 0.874], ["Al", 0.0258, 0.3502, 0.6231], ["Hf", 0.7367, 0.1093, 0.682], ["Al", 0.3003, 0.3741, 0.6729], ["Hf", 0.0931, 0.1283, 0.6733], ["Al", 0.9328, 0.0678, 0.7537], ["O", 0.4668, 0.5504, 0.4789], ["O", 0.8631, 0.9041, 0.4442], ["O", 0.6101, 0.8445, 0.9203], ["O", 0.5151, 0.5562, 0.8809], ["Al", 0.2918, 0.7378, 0.7709], ["O", 0.9173, 0.9393, 0.608], ["O", 0.0303, 0.8393, 0.8515], ["Al", 0.4181, 0.0932, 0.6805], ["Hf", 0.605, 0.0704, 0.7834], ["O", 0.7156, 0.5595, 0.6604]]}, "definitions": "The barrier for holes is the channel's valence edge less the insulator's, and that for electrons is the insulator's conduction edge less the channel's. By our own rule, the glass's valence edge passes over one filled level for every 20 anions, which in oxides usually puts it 0.2 to 0.7 eV under the highest, and with nitrogen can put it further. Its conduction edge passes over up to as many empty levels that are spread over fewer than ten atoms.", "run_times": ["r²SCAN and HSE06 on the channel's crystal in our DFT code (8 atoms): 26 s on 16 vCPUs (Intel Xeon).", "melt, quench and vibrations of the glass with PET-MAD, 6 runs (117 atoms): 940 to 1,363 s each on 4 vCPUs (Intel Xeon).", "r²SCAN relaxation of the glass in our DFT code, 6 runs (117 atoms): 84 to 136 s each on 16 vCPUs (AMD EPYC).", "levels of the glass in our DFT code, once with HSE06 and twice with dielectric-dependent PBE0, 6 runs (117 atoms): 218 to 411 s each on 16 vCPUs (AMD EPYC).", "melt and quench of the insulator on the channel with PET-MAD, 10 runs (234 atoms): 643 to 3,903 s each on 16 vCPUs (AMD EPYC, Intel Xeon).", "r²SCAN relaxation of the stack in our DFT code, 10 runs (234 atoms): 98 to 256 s each on 16 vCPUs (AMD EPYC, Intel Xeon)."]}